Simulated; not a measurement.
{"material": "amorphous SiO₂/largely crystalline HfO₂ with an oxide layer of 75% Tb and 25% Mg", "family": "dipole layers between amorphous silica and largely crystalline hafnia", "design": {"dopant": "Tb", "codopant": "Mg", "share": 25}, "added_cations_1e14_per_cm2": {"Mg": 1.81, "Tb": 5.44}, "method": "Learned potentials made this structure. NEP89 quenched the two films, and PET-MAD relaxed them, and then, with every mass set to 25 u, melted the middle of the stack at 5000 K, held it at 3200 K for 4.5 ps, cooled it to 1400 K in 9 ps and then to 100 K, and relaxed it. r²SCAN in our DFT code at 500 eV (PAW, Γ point, dipole correction) then relaxed it for up to 12 steps, towards 0.12 eV/Å. Atoms tagged 0 stayed where the potentials put them, and those tagged 2 moved as one body. The undoped stacks' and crystalline oxides' values were calculated beforehand in our DFT code, with the same PAW files. A threshold shift is the vacuum step of a blank, which is the same stack with a layer of HfO₂, less this stack's. The learned potential is poor for open 4f shells, so it melted Y in place of Tb, and only the DFT relaxation tells the two apart. There Tb is trivalent, with its 4f electrons held in the core, so their levels are left out of the gap.", "check_against_measurements": "This method missed its check: for six elements, differences between mean shifts were 0.32 V off, where 0.25 was allowed and predicting no change gives 0.44. That supports a large change's direction, and not its size. The other quantities are unchecked. No measured shift was compared for Tb.", "limits": "There is no silicon channel, gate metal or fixed charge, and the layer was put at the interface by hand. The potentials have no explicit long-range electrostatics. PET-MAD's energies favour large dipoles more than r²SCAN's do, so it probably exaggerates differences between layers. The slab's free faces can set its gap. The melt's height is fixed by an assumed volume for each oxide, which the added thickness mostly repeats.", "note": "This is one small glass. Its step scatters from glass to glass by 0.6 to 1.2 V, depending on the layer, so only the mean of many is a prediction. A state's shares are as our DFT code divides it among the atoms, and another division would give other shares.", "caution": "Some of these results are doubtful; see the notes after them.", "zero_of_the_shifts": "The blank only adds HfO₂ to HfO₂, which should shift nothing, yet its vacuum step lies 0.26 ± 0.05 V from that of the stack with no layer, for an unknown cause. So the zero of these shifts is unsure by about that much, and those from the blank were mostly more negative than the measured ones.", "threshold_shift_of_all_cells_V": {"mean": -0.389, "standard_error": 0.071, "cells": 128, "mean_from_the_stack_with_no_layer": -0.124}, "r2SCAN": {"vacuum_step_hafnia_less_silica_eV": -0.904, "slab_gap_eV": 4.464, "highest_filled_state_shares": {"Si": 0.0, "O": 0.94, "Hf": 0.06, "Tb": 0.0, "Mg": 0.0}, "lowest_empty_state_shares": {"Si": 0.06, "O": 0.55, "Hf": 0.17, "Tb": 0.17, "Mg": 0.05}, "threshold_shift_V": -0.88, "largest_force_left_eV_per_angstrom": 0.222, "dopants": {"Mg": {"effective_coordination_number": 3.83, "oxygen_bond_angstrom": 2.064, "share_of_its_oxygens_on_Si": 0.83, "share_of_its_oxygens_on_Hf": 0.33}, "Tb": {"effective_coordination_number": 5.53, "oxygen_bond_angstrom": 2.294, "share_of_its_oxygens_on_Si": 0.35, "share_of_its_oxygens_on_Hf": 0.73}}, "Si_O_Si_bridges": 41, "oxygens_on_one_Si": 14, "O_O_bonds": 0}, "structure_from_the_learned_potentials": {"cell_angstrom": [10.5, 10.5, 29.0], "elements": "Si Si Si O O Si O Si O O O O O Si O Si O Si O O O Si O O Si O O O O O Si Si Si O Si Si O Si O O O O Si O Si O O O O O Si Si O O O Si Si O O O Si O O Si O O O O O O O O O O Hf O Hf Hf Hf O O Hf O O O O O O Hf Hf O Hf Hf O O Hf Hf O O Hf Hf Hf O O O Hf O Hf O Hf Hf O O O O O Hf O O Hf O O O O O O O O O O Hf O O O O O Hf O O Hf O O O Hf O Tb O Mg Tb O O O O O O Mg Tb O Tb O O Tb Tb", "tags": "0111111110000101010111011111001000110011111001111100000000010000100101112111222211211221122121221212212121112212111211221111212112112221212222211111111111111111111", "positions_angstrom": [[6.223, 4.49, 6.606], [6.342, 4.29, 9.691], [8.476, 2.466, 10.549], [3.875, 2.386, 12.795], [10.366, 7.187, 15.505], [1.225, 5.613, 10.941], [1.046, 4.883, 9.487], [8.25, 9.213, 11.464], [0.436, 5.013, 12.181], [4.187, 0.811, 5.955], [7.568, 8.087, 6.057], [6.368, 3.982, 8.134], [7.666, 4.291, 5.858], [6.182, 5.232, 13.921], [9.73, 7.758, 7.538], [4.649, 1.078, 12.257], [4.166, 2.169, 8.15], [7.147, 10.416, 13.991], [9.373, 4.705, 7.792], [8.806, 1.877, 11.993], [2.267, 8.44, 13.806], [2.327, 9.746, 12.9], [4.89, 8.663, 6.41], [3.874, 10.288, 12.875], [9.089, 6.972, 16.455], [7.146, 5.676, 9.841], [7.614, 7.818, 10.979], [7.241, 10.327, 10.808], [3.679, 10.112, 8.249], [10.27, 10.38, 7.266], [7.506, 0.186, 9.253], [9.988, 9.17, 8.28], [6.169, 7.696, 6.866], [6.127, 0.39, 8.431], [6.558, 7.168, 9.954], [4.41, 5.696, 11.235], [9.416, 6.224, 5.509], [9.2, 7.764, 6.004], [9.616, 3.495, 10.128], [2.817, 5.615, 11.413], [5.915, 6.542, 14.813], [9.868, 9.288, 11.161], [0.813, 8.745, 10.536], [8.571, 9.499, 8.957], [10.389, 3.931, 8.805], [5.068, 7.065, 10.654], [8.396, 1.521, 9.231], [7.007, 3.17, 10.645], [0.829, 7.168, 10.733], [8.059, 9.449, 13.038], [9.216, 4.729, 6.162], [3.746, 9.859, 6.629], [6.428, 7.874, 8.49], [5.076, 3.48, 6.0], [2.205, 9.547, 6.088], [0.645, 10.102, 5.933], [0.906, 2.618, 6.263], [0.977, 9.071, 8.9], [0.717, 1.18, 5.461], [4.835, 4.493, 10.243], [3.995, 2.358, 6.529], [5.842, 6.102, 6.568], [2.51, 2.918, 6.137], [4.596, 0.791, 8.912], [4.627, 0.964, 10.569], [0.59, 2.769, 7.883], [10.373, 3.712, 5.586], [1.957, 9.521, 11.328], [10.183, 8.895, 5.238], [8.267, 0.937, 14.649], [6.16, 0.998, 13.086], [4.938, 5.401, 12.763], [9.69, 4.696, 21.94], [5.938, 8.856, 18.361], [6.035, 7.907, 16.244], [3.428, 3.213, 16.027], [0.941, 0.561, 22.233], [6.19, 8.47, 23.33], [2.686, 3.223, 23.332], [6.19, 9.944, 21.941], [0.906, 6.271, 20.114], [9.746, 2.273, 19.504], [6.19, 1.971, 21.748], [0.896, 0.79, 20.083], [6.512, 6.338, 17.718], [4.438, 1.926, 23.705], [0.94, 1.932, 23.706], [0.881, 2.218, 15.999], [6.141, 2.337, 19.621], [9.69, 3.225, 23.333], [2.691, 9.946, 21.947], [9.56, 7.167, 19.693], [6.187, 3.222, 23.332], [1.614, 5.14, 14.982], [0.94, 7.18, 23.706], [9.693, 8.474, 23.334], [4.447, 10.229, 17.982], [2.69, 1.974, 21.747], [7.587, 4.799, 13.293], [4.44, 0.56, 22.232], [4.438, 5.808, 22.226], [9.388, 2.16, 16.113], [6.193, 7.22, 21.743], [4.466, 6.379, 20.015], [7.936, 1.927, 23.704], [1.088, 10.116, 18.338], [7.894, 5.901, 20.08], [2.773, 2.136, 19.725], [7.941, 7.177, 23.699], [0.939, 5.813, 22.23], [6.336, 7.163, 19.568], [0.936, 4.374, 23.759], [4.457, 0.65, 19.997], [6.178, 1.068, 18.03], [9.402, 6.246, 17.908], [4.438, 4.368, 23.754], [7.771, 4.6, 17.639], [4.335, 3.253, 19.854], [9.696, 1.976, 21.749], [2.691, 8.472, 23.332], [2.696, 8.95, 18.931], [4.156, 8.545, 16.567], [7.932, 8.408, 19.907], [8.033, 0.901, 20.104], [7.938, 4.369, 23.755], [7.508, 3.039, 16.195], [9.692, 9.946, 21.946], [2.322, 6.217, 17.655], [9.648, 3.071, 14.275], [6.189, 4.693, 21.94], [2.66, 7.009, 19.437], [8.0, 3.334, 19.36], [4.441, 7.175, 23.699], [2.689, 7.223, 21.746], [9.701, 7.226, 21.746], [1.143, 3.23, 19.192], [7.939, 5.808, 22.228], [10.21, 8.783, 18.729], [2.687, 4.696, 21.944], [7.94, 0.558, 22.233], [4.442, 9.616, 23.757], [7.938, 9.618, 23.758], [0.942, 9.622, 23.762], [5.431, 2.646, 16.38], [8.365, 5.645, 15.805], [2.059, 7.646, 15.789], [5.88, 3.722, 17.973], [10.208, 1.414, 13.233], [2.49, 0.94, 15.531], [8.136, 8.276, 16.673], [9.703, 0.932, 17.888], [4.582, 0.801, 16.198], [9.699, 3.631, 17.466], [5.537, 3.897, 14.663], [1.444, 9.708, 16.426], [7.733, 2.786, 13.514], [3.32, 4.118, 13.963], [6.38, 9.506, 15.04], [7.984, 9.948, 18.448], [1.396, 0.474, 13.512], [2.705, 1.008, 18.004], [9.967, 5.24, 14.08], [1.511, 4.168, 17.045]]}, "structure_after_r2SCAN": {"cell_angstrom": [10.5, 10.5, 29.0], "elements": "Si Si Si O O Si O Si O O O O O Si O Si O Si O O O Si O O Si O O O O O Si Si Si O Si Si O Si O O O O Si O Si O O O O O Si Si O O O Si Si O O O Si O O Si O O O O O O O O O O Hf O Hf Hf Hf O O Hf O O O O O O Hf Hf O Hf Hf O O Hf Hf O O Hf Hf Hf O O O Hf O Hf O Hf Hf O O O O O Hf O O Hf O O O O O O O O O O Hf O O O O O Hf O O Hf O O O Hf O Tb O Mg Tb O O O O O O Mg Tb O Tb O O Tb Tb", "tags": "0111111110000101010111011111001000110011111001111100000000010000100101112111222211211221122121221212212121112212111211221111212112112221212222211111111111111111111", "positions_angstrom": [[6.223, 4.49, 6.606], [6.375, 4.359, 9.676], [8.461, 2.466, 10.485], [3.745, 2.356, 12.779], [10.196, 7.361, 15.183], [1.346, 5.758, 10.773], [1.017, 4.946, 9.403], [8.304, 9.271, 11.439], [1.123, 4.967, 12.16], [4.187, 0.811, 5.955], [7.568, 8.087, 6.057], [6.368, 3.982, 8.134], [7.666, 4.291, 5.858], [5.88, 5.384, 13.69], [9.73, 7.758, 7.538], [4.582, 1.097, 12.229], [4.166, 2.169, 8.15], [7.12, 10.517, 13.884], [9.373, 4.705, 7.792], [8.746, 1.838, 11.909], [2.229, 8.361, 13.61], [2.318, 9.696, 12.759], [4.89, 8.663, 6.41], [3.852, 10.277, 12.841], [8.942, 7.074, 16.142], [7.27, 5.692, 9.776], [7.893, 7.815, 10.893], [7.224, 10.311, 10.772], [3.679, 10.112, 8.249], [10.27, 10.38, 7.266], [7.507, 0.191, 9.229], [9.988, 9.17, 8.28], [6.169, 7.696, 6.866], [6.127, 0.39, 8.431], [6.752, 7.203, 9.938], [4.395, 5.963, 11.05], [9.416, 6.224, 5.509], [9.2, 7.764, 6.004], [9.636, 3.499, 10.144], [2.883, 6.265, 10.667], [5.793, 6.767, 14.498], [9.921, 9.47, 11.185], [0.772, 8.74, 10.53], [8.571, 9.499, 8.957], [10.389, 3.931, 8.805], [5.341, 7.228, 10.747], [8.391, 1.532, 9.165], [7.002, 3.188, 10.591], [0.497, 7.163, 10.793], [7.969, 9.436, 12.997], [9.216, 4.729, 6.162], [3.746, 9.859, 6.629], [6.428, 7.874, 8.49], [5.076, 3.48, 6.0], [2.205, 9.547, 6.088], [0.645, 10.102, 5.933], [0.906, 2.618, 6.263], [0.977, 9.071, 8.9], [0.717, 1.18, 5.461], [4.885, 4.675, 10.199], [3.995, 2.358, 6.529], [5.842, 6.102, 6.568], [2.51, 2.918, 6.137], [4.596, 0.791, 8.912], [4.592, 0.982, 10.551], [0.59, 2.769, 7.883], [10.373, 3.712, 5.586], [2.059, 9.391, 11.187], [10.183, 8.895, 5.238], [8.315, 0.986, 14.475], [6.121, 1.093, 12.998], [4.523, 5.559, 12.632], [9.533, 4.807, 21.643], [5.771, 8.958, 18.096], [5.879, 8.031, 15.999], [3.202, 3.3, 15.84], [0.784, 0.672, 21.936], [6.033, 8.58, 23.033], [2.529, 3.334, 23.035], [6.033, 10.054, 21.644], [0.742, 6.386, 19.823], [9.587, 2.381, 19.239], [6.032, 2.082, 21.45], [0.74, 0.876, 19.798], [6.372, 6.45, 17.418], [4.281, 2.037, 23.408], [0.782, 2.042, 23.408], [0.709, 2.316, 15.552], [6.012, 2.453, 19.335], [9.532, 3.336, 23.035], [2.534, 10.057, 21.65], [9.403, 7.277, 19.389], [6.029, 3.333, 23.035], [1.371, 5.279, 14.875], [0.782, 7.29, 23.409], [9.536, 8.585, 23.037], [4.299, 10.349, 17.703], [2.533, 2.084, 21.45], [7.212, 4.886, 12.974], [4.282, 0.67, 21.935], [4.28, 5.919, 21.928], [9.249, 2.324, 15.849], [6.036, 7.331, 21.446], [4.32, 6.489, 19.735], [7.778, 2.038, 23.406], [0.908, 10.23, 18.042], [7.742, 6.012, 19.767], [2.623, 2.208, 19.437], [7.783, 7.287, 23.402], [0.782, 5.924, 21.932], [6.185, 7.276, 19.28], [0.778, 4.484, 23.462], [4.272, 0.733, 19.716], [6.034, 1.18, 17.78], [9.277, 6.355, 17.594], [4.281, 4.478, 23.456], [7.623, 4.718, 17.336], [4.172, 3.336, 19.525], [9.538, 2.086, 21.452], [2.533, 8.583, 23.035], [2.506, 9.038, 18.632], [3.996, 8.697, 16.308], [7.78, 8.518, 19.61], [7.888, 1.015, 19.812], [7.781, 4.48, 23.458], [7.32, 3.159, 15.836], [9.535, 10.057, 21.648], [2.211, 6.29, 17.433], [9.48, 3.312, 14.005], [6.032, 4.804, 21.643], [2.51, 7.125, 19.19], [7.849, 3.449, 19.07], [4.284, 7.285, 23.402], [2.531, 7.334, 21.448], [9.543, 7.336, 21.449], [0.98, 3.318, 18.972], [7.781, 5.919, 21.931], [10.034, 8.895, 18.421], [2.529, 4.806, 21.647], [7.782, 0.669, 21.935], [4.284, 9.727, 23.46], [7.781, 9.729, 23.461], [0.785, 9.732, 23.465], [5.235, 2.806, 16.124], [8.268, 5.726, 15.482], [1.904, 7.749, 15.637], [5.756, 3.858, 17.702], [10.139, 1.436, 13.18], [2.387, 1.03, 15.241], [7.98, 8.354, 16.403], [9.582, 1.07, 17.596], [4.461, 0.943, 15.943], [9.553, 3.743, 17.223], [5.203, 4.16, 14.538], [1.26, 9.826, 16.138], [7.617, 2.957, 13.3], [2.976, 4.199, 13.724], [6.297, 9.727, 14.978], [7.836, 10.059, 18.121], [1.325, 0.411, 13.268], [2.535, 1.1, 17.697], [9.968, 5.433, 13.79], [1.372, 4.26, 16.857]]}, "notes_on_the_results": {"known_limit": "Where our DFT code holds a lanthanide's 4f shell in the core, it uses pslibrary's PAW files with an added f projector. That projector was set by agreement with VASP, so a repeat in VASP isn't wholly independent. "}, "run_times": ["melt and quench of 2 cells with the learned potential PET-MAD, 64 runs (163 atoms): 2,876 to 5,284 s each on 4 vCPUs (AMD EPYC, Intel Xeon).", "r²SCAN relaxation in our DFT code, 128 runs (163 atoms): 132 to 1,214 s each on 16 vCPUs (AMD EPYC, Intel Xeon).", "HSE06 single point in our DFT code, 4 runs (163 atoms): 536 to 1,090 s each on 16 vCPUs (AMD EPYC, Intel Xeon)."]}